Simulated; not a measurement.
{"formula": "BeP2O6", "space_group": "C222_1", "property": "piezoelectric response", "method": {"name": "r²SCAN, from the Berry phases and stresses of strained cells, the Born charges and the vibrations at Γ, at 0 K", "program": "dft", "known_error": "In our tests of r²SCAN on three crystals like wurtzite, d₃₃ was 2 to 20% from the measured one, and a soft crystal's coefficients, or those whose electrons' and atoms' parts largely cancel, can be much further off."}, "notes": ["The remaining notes are on the crystal's structure and ground state.", "A real form can lie above another if it is made at high pressure or temperature. DFT can also misrank two forms, as r²SCAN puts rutile above anatase, and hcp Co above bcc.", "The gap in r²SCAN is typically 20 to 30% too narrow, by our tests."], "caution": "Some of these results are doubtful; see the notes after them.", "values": {"largest_longitudinal_e_C_per_m2": null, "largest_longitudinal_d_pC_per_N": null, "largest_shear_d_pC_per_N": null, "size_of_hydrostatic_d_pC_per_N": null, "largest_longitudinal_g_mV_m_per_N": null, "largest_thickness_coupling_k2_percent": null, "largest_shear_thickness_coupling_k2_percent": null, "largest_clamped_film_e31f_C_per_m2": null, "largest_harvesting_figure_GPa": null, "e_C_per_m2": null, "d_pC_per_N": null}, "structure": {"cell": {"a": 10.16, "b": 9.907, "c": 9.063}, "sites": [["Be", "8c", 0.0948, 0.2391, 0.0432], ["P", "4a", 0.9123, 0, 0], ["P", "4b", 0, 0.4446, 0.25], ["P", "8c", 0.2332, 0.3778, 0.7899], ["O", "8c", 0.015, 0.1295, 0.5085], ["O", "8c", 0.0242, 0.3713, 0.1098], ["O", "8c", 0.1173, 0.4559, 0.7112], ["O", "8c", 0.1834, 0.2829, 0.9034], ["O", "8c", 0.1867, 0.0002, 0.3632], ["O", "8c", 0.1856, 0.1795, 0.1706]], "relaxed_in": "r²SCAN", "starting_structure": "a measured one from the Crystallography Open Database"}, "ground_state": {"method": "r²SCAN", "program": "dft", "energy_above_hull_meV_per_atom": 11, "magnetic_order": "none"}, "notes_on_the_results": {"notes": ["No reliable coefficients were found. The lowest vibration at Γ has a frequency of 27i cm⁻¹, which is within its error of zero, so the calculation can't tell whether the crystal would distort. That vibration's kinetic energy is 73% O and 26% P.", "The remaining notes are on the crystal's structure and ground state.", "The crystal lies 11 meV per atom above another structure of this formula, a measured one (COD 1007017) in space group P2_1/c."]}, "run_times": {"this_property": ["r²SCAN DFPT Γ-point phonons, permittivity and Born charges with their ground state (36 atoms, 32 k-points, further k-points of its own for the field's response): 93 s on 16 vCPUs (AMD EPYC)."]}}